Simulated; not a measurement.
{"formula": "Mg3MnN3", "space_group": "P6_3/mmc", "property": "relaxed structure and formation energy", "method": {"name": "r²SCAN", "program": "dft", "known_error": "On compounds other than oxides and halides in our tests, it missed measured formation enthalpies by 0.06 eV per atom and volumes by 1.6% on average. Its competing phases and elements may have used any of our builds. Put on one zero, their energies agreed within 0.13 meV per atom in nine of ten, but about one magnetic run in fifty ended in another state."}, "notes": ["A learned potential took the relaxation's first steps, and DFT finished it. No distortion of lower symmetry was looked for, except any that an order of spins or orbitals brings, so the crystal may be unstable against one.", "The hull is built from a list of measured and predicted phases of these elements, in the same method. Most of those were relaxed by a learned potential and then loosely by DFT, which in a few left the potential's cell as it was.", "In our tests the cohesive energies of 22 transition metals missed by 0.4 eV per atom on average, and a compound carries its elements' errors in proportion.", "The formation energy is relative to hcp Mg, antiferromagnetic δ-Mn (lower in r²SCAN than its usual form) and N₂ molecules.", "r²SCAN can choose the wrong magnetic order, or give one to a crystal that really has none."], "caution": "Some of these results are doubtful; see the notes after them.", "structure": {"cell": {"a": 6.857, "c": 4.302}, "sites": [["Mg", "6h", 0.8284, 0.6568, 0.25], ["Mn", "2c", "1/3", "2/3", 0.25], ["N", "6h", 0.1848, 0.3696, 0.25]], "relaxed_in": "r²SCAN", "before_relaxation": {"source": "a guess, made by putting other elements into another crystal's structure, and relaxing or resizing it with learned potentials", "space_group": "P6_3/m", "cell": {"a": 6.774, "c": 4.313}, "sites": [["Mg", "6h", 0.3464, 0.1287, 0.25], ["Mn", "2c", "1/3", "2/3", 0.25], ["N", "6h", 0.1391, 0.7688, 0.25]]}}, "values": {"formation_energy_eV_per_atom": -0.744, "energy_above_hull_meV_per_atom": 119, "cohesive_energy_eV_per_atom": 3.99, "band_gap_eV": 1.01, "gap_is_direct": false, "least_direct_gap_eV": 1.06, "density_g_per_cm3": 3.22, "volume_Å3_per_atom": 12.51, "magnetic_order": "antiferromagnetic", "kind_of_order_is_decided_in_this_method": true, "net_moment_μB_per_formula_unit": 0.0, "dimensions_of_bonding": 3, "is_polar": false, "nearest_neighbours_Å": {"Mn–N": 1.76, "Mg–N": 2.12}, "neighbours": {"Mg": "4 N (2 at 2.12 and 2 at 2.16 Å) [MgN₄, with angles of 92, 127 and 172°]", "Mn": "3 N at 1.76 Å [MnN₃ trigonal plane]", "N": "1 Mn at 1.76 Å and 4 Mg (2 at 2.12 and 2 at 2.16 Å)"}, "shortest_distances_of_other_pairs_Å": {"Mg–Mn": 2.88, "Mg–Mg": 2.96}, "lowest_mixture_of_other_formulas": [{"formula": "Mg3N2", "space_group": "Ia-3", "share_of_atoms": 0.536, "formation_energy_eV_per_atom": -0.922, "structure_is_from": "the Materials Project"}, {"formula": "MgMnN2", "space_group": "R-3m", "share_of_atoms": 0.286, "formation_energy_eV_per_atom": -0.854, "structure_is_from": "the Materials Project"}, {"formula": "MgMn2N2", "space_group": "R-3m", "share_of_atoms": 0.179, "formation_energy_eV_per_atom": -0.703, "structure_is_from": "our own calculations"}], "energy_above_that_mixture_meV_per_atom": 119}, "notes_on_the_results": {"notes": ["The crystal's relaxation began in space group P6_3/m with 14 atoms in the primitive cell, and ended within 0.03 Å of the higher symmetry of space group P6_3/mmc.", "Through its 4 N, Mg shares edges with 4 Mg, and corners with 4 Mg (Mg–N–Mg 113 to 172°) and 4 Mn. Through its 3 N, Mn shares corners with 12 Mg.", "Another structure of this formula, one built by analogy with a form of Ca₃MnN₃, in space group Cmcm, lies 36 meV per atom below the crystal. That structure has a formation energy of −0.780 eV per atom and 11.5 Å³ per atom, and is listed with 14 atoms in its primitive cell. On its own mesh of k-points, that structure's gap is 1.0 eV in r²SCAN (a full calculation may find another magnetic order, and a gap that differs by about 1 eV).", "The band gap is indirect, from H to M. The least direct gap lies at L.", "Without a U, the gap in r²SCAN of a compound with moments on an open d shell can be several times too narrow."]}, "run_times": {"relaxation_and_ground_state": ["The learned potential PET-OMat, first guess at the structure, which DFT may not use (14 atoms): 12 s on 4 vCPUs (AMD EPYC).", "r²SCAN single point, 6 runs (14 atoms): from 6 s (175 k-points, light settings) to 15 s (175 k-points, spin-polarised, light settings) on 4 vCPUs (AMD EPYC), summing to 64 s.", "r²SCAN single point, 12 runs (spin-polarised): from 5 s (14 atoms, 288 k-points, light settings) to 31 s (28 atoms, 180 k-points, light settings) on 16 vCPUs (AMD EPYC), summing to 2.8 min.", "r²SCAN relaxation, 5 runs (14 atoms, spin-polarised): from 8 s (175 k-points, 2 steps) to 17 s (96 k-points, 8 steps) on 16 vCPUs (AMD EPYC), summing to 60 s.", "r²SCAN single point with band energies, 2 runs (14 atoms, 324 k-points, spin-polarised): 13 s (bands at 49 k-points) and 14 s (bands at 20 k-points) on 16 vCPUs (AMD EPYC).", "Together these used 73 vCPU-minutes."]}}